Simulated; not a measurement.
{"formula": "Y3Rh9In3Si2", "space_group": "P-62m", "property": "relaxed structure and formation energy", "method": {"name": "r²SCAN", "program": "dft", "known_error": "On alloys and other crystals with few anions or none in our tests, it missed measured formation enthalpies by 0.05 eV per atom and volumes by 1.5% on average. Its competing phases and elements may have used any of our builds. Put on one zero, their energies agreed within 0.13 meV per atom in nine of ten, but about one magnetic run in fifty ended in another state."}, "notes": ["A learned potential took the relaxation's first steps, and DFT finished it. No distortion of lower symmetry was looked for, except any that an order of spins or orbitals brings, so the crystal may be unstable against one.", "The hull is built from a list of measured and predicted phases of these elements, in the same method. Most of those were relaxed by a learned potential and then loosely by DFT, which in a few left the potential's cell as it was.", "In our tests the cohesive energies of 22 transition metals missed by 0.4 eV per atom on average, and a compound carries its elements' errors in proportion.", "The states at the Fermi level are averaged over about 0.1 eV.", "A label such as Rh1 counts that element's sites, in the structure's order.", "The formation energy is relative to hcp Y (ferromagnetic in r²SCAN, unlike the real metal; the moments lower that metal by about 40 meV per Y atom), fcc Rh, tetragonal In and diamond Si.", "Our list of phases has no other structure of this formula, so none was compared."], "values": {"formation_energy_eV_per_atom": -0.875, "energy_above_hull_meV_per_atom": 0, "cohesive_energy_eV_per_atom": 5.45, "band_gap_eV": 0.0, "states_at_fermi_level_per_eV_per_atom": 0.45, "unenhanced_sommerfeld_coefficient_mJ_per_K2_per_mol_of_atoms": 1.05, "density_g_per_cm3": 9.21, "volume_Å3_per_atom": 16.89, "magnetic_order": "none", "dimensions_of_bonding": 3, "is_polar": false, "nearest_neighbours_Å": {"Rh–Si": 2.39, "Rh–In": 2.71, "Y–Rh": 2.84}, "neighbours": {"Y": "10 Rh (2 at 2.84, 4 at 3.12 and 4 at 3.13 Å), 2 Si at 3.00 Å, 2 In at 3.40 Å and 2 Y at 3.45 Å", "Rh1": "4 In at 2.71 Å, 4 Rh (2 at 2.84 and 2 at 3.02 Å) and 2 Y at 2.84 Å", "Rh2": "2 Si at 2.39 Å (93° apart), 2 In at 2.76 Å, 4 Rh (2 at 2.86, 1 at 3.02 and 1 at 3.14 Å) and 4 Y (2 at 3.12 and 2 at 3.13 Å)", "In": "8 Rh (4 at 2.71 and 4 at 2.76 Å) and 2 Y at 3.40 Å", "Si": "6 Rh at 2.39 Å and 3 Y at 3.00 Å"}, "shortest_distances_of_other_pairs_Å": {"In–In": 3.45, "Si–Si": 3.45, "In–Si": 3.81}, "lowest_mixture_of_other_formulas": [{"formula": "YRh2In", "space_group": "Fm-3m", "share_of_atoms": 0.454, "formation_energy_eV_per_atom": -0.81, "structure_is_from": "the Materials Project"}, {"formula": "Y2Rh12Si7", "space_group": "P-3", "share_of_atoms": 0.353, "formation_energy_eV_per_atom": -1.022, "structure_is_from": "Alexandria"}, {"formula": "YRh4In3", "space_group": "P4/mmm", "share_of_atoms": 0.168, "formation_energy_eV_per_atom": -0.684, "structure_is_by_analogy": true}, {"formula": "YRh2", "space_group": "Fd-3m", "share_of_atoms": 0.025, "formation_energy_eV_per_atom": -0.774, "structure_is_from": "the Materials Project"}], "energy_above_that_mixture_meV_per_atom": -12}, "structure": {"cell": {"a": 9.805, "c": 3.449}, "sites": [["Y", "3f", 0.3976, 0, 0], ["Rh", "3g", 0.167, 0, 0.5], ["Rh", "6k", 0.1849, 0.7009, 0.5], ["In", "3f", 0.7599, 0, 0], ["Si", "2c", "1/3", "2/3", 0]], "relaxed_in": "r²SCAN", "before_relaxation": {"source": "a guess, made by putting other elements into another crystal's structure, and relaxing or resizing it with learned potentials", "space_group": "P-62m", "cell": {"a": 9.761, "c": 3.486}, "sites": [["Y", "3f", 0.4002, 0, 0], ["Rh", "3g", 0.1675, 0, 0.5], ["Rh", "6k", 0.1863, 0.7024, 0.5], ["In", "3f", 0.7622, 0, 0], ["Si", "2c", "1/3", "2/3", 0]]}}, "notes_on_the_results": {"notes": ["The relaxed crystal is itself among the listed phases, one built by analogy with a form of Ho₃Rh₉Sn₃Si₂.", "No lower state came from starting with parallel or opposed spins."]}, "run_times": {"relaxation_and_ground_state": ["The learned potential PET-MAD, first guess at the structure, which DFT may not use (17 atoms): 10 s on 4 vCPUs (Intel Xeon).", "r²SCAN single point, 6 runs (17 atoms): from 19 s (160 k-points, light settings) to 41 s (350 k-points) on 4 vCPUs (AMD EPYC), summing to 3.5 min.", "r²SCAN single point, 5 runs (spin-polarised, light settings): from 29 s (17 atoms, 160 k-points) to 59 s (34 atoms, 80 k-points) on 16 vCPUs (AMD EPYC), summing to 3.5 min.", "r²SCAN relaxation, 2 runs (17 atoms): 15 s (176 k-points, 5 steps) and 17 s (350 k-points, 4 steps) on 16 vCPUs (AMD EPYC).", "r²SCAN single point with band energies (17 atoms, 192 k-points, bands at 104 k-points): 26 s on 16 vCPUs (AMD EPYC).", "Together these used 86 vCPU-minutes."]}}